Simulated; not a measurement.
{"material": "amorphous SiO₂/largely crystalline HfO₂ with an oxide layer of 75% Sr and 25% Ti", "family": "dipole layers between amorphous silica and largely crystalline hafnia", "design": {"dopant": "Ti", "codopant": "Sr", "share": 75}, "added_cations_1e14_per_cm2": {"Sr": 5.44, "Ti": 1.81}, "method": "Learned potentials made this structure. NEP89 quenched the two films, and PET-MAD relaxed them, and then, with every mass set to 25 u, melted the middle of the stack at 5000 K, held it at 3200 K for 4.5 ps, cooled it to 1400 K in 9 ps and then to 100 K, and relaxed it. r²SCAN at 500 eV (PAW, Γ point, dipole correction) then relaxed it for up to 12 steps, towards 0.12 eV/Å. Atoms tagged 0 stayed where the potentials put them, and those tagged 2 moved as one body. The undoped stacks' and crystalline oxides' values were calculated beforehand in the DFT code, with the same PAW files. A threshold shift is the vacuum step of a blank, which is the same stack with a layer of HfO₂, less this stack's.", "check_against_measurements": "This method missed its check: for six elements, differences between mean shifts were 0.32 V off, where 0.25 was allowed and predicting no change gives 0.44. That supports a large change's direction, and not its size. The other quantities are unchecked. Measured with Sr alone, in other stacks: the most negative of five caps of unknown dose (Kirsch et al., Applied Physics Letters, 2008), whose shifts were 0.25 to 0.6 V in size (Sivasubramani et al., VLSI Symposium 2007). Measured with Ti alone, in other stacks: about +0.25 V for 1 nm of its oxide (Maeng et al., Applied Physics Letters 96, 082905, 2010).", "limits": "There is no silicon channel, gate metal or fixed charge, and the layer was put at the interface by hand. The potentials have no explicit long-range electrostatics. PET-MAD's energies favour large dipoles more than r²SCAN's do, so it probably exaggerates differences between layers. The slab's free faces can set its gap. The melt's height is fixed by an assumed volume for each oxide, which the added thickness mostly repeats.", "note": "This is one small glass. Its step scatters from glass to glass by 0.6 to 1.2 V, depending on the layer, so only the mean of many is a prediction. A state's shares are as the DFT code divides it among the atoms, and another division would give other shares.", "zero_of_the_shifts": "The blank only adds HfO₂ to HfO₂, which should shift nothing, yet its vacuum step lies 0.26 ± 0.05 V from that of the stack with no layer, for an unknown cause. So the zero of these shifts is unsure by about that much, and those from the blank were mostly more negative than the measured ones.", "threshold_shift_of_all_cells_V": {"mean": -0.927, "standard_error": 0.08, "cells": 128, "mean_from_the_stack_with_no_layer": -0.662}, "r2SCAN": {"vacuum_step_hafnia_less_silica_eV": -1.75, "slab_gap_eV": 3.594, "highest_filled_state_shares": {"O": 0.93, "Si": 0.01, "Hf": 0.02, "Sr": 0.02, "Ti": 0.03}, "lowest_empty_state_shares": {"O": 0.23, "Si": 0.0, "Hf": 0.06, "Sr": 0.0, "Ti": 0.7}, "threshold_shift_V": -0.108, "largest_force_left_eV_per_angstrom": 0.112, "dopants": {"Sr": {"effective_coordination_number": 5.08, "oxygen_bond_angstrom": 2.515, "share_of_its_oxygens_on_Si": 0.61, "share_of_its_oxygens_on_Hf": 0.43}, "Ti": {"effective_coordination_number": 4.93, "oxygen_bond_angstrom": 1.913, "share_of_its_oxygens_on_Si": 0.09, "share_of_its_oxygens_on_Hf": 0.82}}, "Si_O_Si_bridges": 43, "oxygens_on_one_Si": 10, "O_O_bonds": 0}, "structure_from_the_learned_potentials": {"cell_angstrom": [10.5, 10.5, 29.0], "elements": "O O Si O Si O O O O O Si Si O O O O O O O Si O O Si O O O O O Si O O O O Si O Si O Si O O Si O O O Si O O O Si O Si Si Si Si Si O O O O O O O O O Si Si Si Si O Si O Si Hf O O O Hf Hf O O O O O O Hf Hf O O O O O O O O O O O O O O O Hf Hf O O Hf Hf O O Hf Hf O O O Hf O O Hf Hf Hf O Hf O O O O O Hf O O Hf Hf O Hf O O O O Hf Hf O O Hf Hf O O Sr O O Sr Sr O Sr Sr O Ti Ti O Sr O O O", "tags": "000100110111100000111011001101010000010101100100101111111100111110000000112212212121222121111221222222112111122221221122112121122211211112121112111111111111111111", "positions_angstrom": [[3.497, 2.172, 6.287], [4.709, 10.22, 8.614], [0.591, 2.062, 8.649], [7.435, 2.567, 9.203], [2.102, 1.363, 6.297], [1.678, 7.81, 5.189], [0.956, 2.19, 10.214], [3.145, 3.372, 11.544], [9.574, 1.588, 8.305], [8.678, 0.724, 10.686], [6.936, 3.99, 9.753], [9.363, 5.272, 11.496], [5.72, 3.775, 10.799], [1.025, 2.388, 5.632], [9.637, 4.157, 6.38], [4.038, 8.484, 5.841], [7.383, 0.137, 8.256], [5.687, 0.768, 6.447], [4.677, 8.402, 10.678], [4.713, 3.643, 12.062], [10.183, 6.18, 10.382], [10.448, 8.305, 8.922], [4.586, 1.008, 9.562], [8.165, 4.592, 10.613], [1.365, 6.654, 7.57], [8.922, 6.267, 8.001], [8.086, 7.694, 10.114], [2.299, 7.886, 9.869], [2.509, 8.99, 5.947], [8.888, 9.094, 12.154], [2.26, 10.498, 5.422], [3.23, 1.028, 10.409], [4.19, 7.248, 8.218], [8.236, 1.189, 9.124], [9.948, 6.637, 5.654], [6.011, 10.142, 7.588], [7.526, 5.428, 5.96], [3.857, 7.259, 9.819], [5.747, 3.474, 6.362], [4.809, 10.068, 12.719], [4.978, 2.168, 6.902], [8.521, 6.415, 12.409], [8.272, 0.721, 16.576], [4.911, 2.234, 8.545], [9.001, 5.64, 6.509], [6.522, 8.01, 12.438], [5.216, 6.1, 6.322], [1.629, 1.094, 7.846], [8.983, 4.851, 16.212], [0.963, 3.523, 8.009], [4.931, 8.482, 12.272], [9.392, 7.107, 9.296], [5.684, 0.829, 12.238], [2.221, 2.027, 11.252], [7.988, 7.799, 11.745], [3.87, 5.892, 10.556], [4.75, 4.752, 13.184], [1.698, 1.41, 12.603], [6.573, 4.87, 8.415], [2.074, 9.091, 7.5], [7.167, 0.636, 12.873], [5.799, 0.891, 10.641], [9.619, 0.609, 13.489], [5.148, 2.218, 12.849], [8.63, 0.216, 12.263], [6.244, 4.941, 6.808], [4.938, 7.596, 6.85], [1.471, 7.997, 8.495], [6.199, 8.6, 7.122], [1.042, 6.544, 5.971], [1.518, 5.007, 5.687], [0.704, 3.779, 6.407], [9.9, 8.861, 19.606], [7.884, 2.572, 19.93], [6.336, 6.477, 21.996], [9.836, 3.954, 21.806], [6.176, 3.624, 19.63], [8.086, 5.362, 22.288], [8.082, 9.241, 23.741], [8.173, 7.834, 19.964], [6.336, 3.953, 21.804], [8.126, 5.073, 20.134], [2.836, 6.476, 21.997], [8.192, 10.355, 19.989], [4.585, 5.363, 22.288], [1.084, 0.114, 22.273], [8.089, 6.802, 23.808], [1.286, 2.687, 19.278], [9.835, 1.234, 21.988], [7.903, 6.058, 16.43], [9.324, 4.521, 17.855], [2.82, 0.068, 18.145], [4.664, 0.738, 16.21], [4.583, 9.242, 23.745], [4.586, 6.801, 23.811], [1.032, 5.117, 20.066], [6.333, 9.205, 21.792], [4.584, 3.988, 23.757], [9.836, 6.48, 21.986], [4.583, 1.546, 23.802], [9.836, 9.208, 21.79], [6.336, 7.952, 23.378], [4.651, 6.203, 17.979], [6.151, 7.436, 18.62], [2.836, 9.203, 21.791], [7.973, 6.297, 18.507], [9.684, 3.559, 19.628], [4.336, 2.562, 19.355], [6.421, 2.236, 17.944], [1.084, 5.362, 22.286], [9.836, 7.95, 23.373], [1.086, 3.988, 23.758], [1.085, 1.546, 23.804], [8.397, 3.623, 15.36], [2.836, 7.951, 23.379], [2.834, 1.229, 21.986], [10.34, 4.375, 12.33], [4.774, 0.899, 18.093], [9.835, 2.696, 23.386], [6.335, 2.695, 23.384], [4.624, 10.087, 20.089], [0.943, 1.034, 18.114], [8.084, 3.988, 23.76], [10.332, 5.414, 15.5], [2.834, 3.952, 21.803], [4.576, 5.081, 20.179], [1.132, 9.394, 15.028], [4.584, 0.113, 22.272], [1.08, 6.801, 23.808], [6.335, 1.229, 21.99], [9.921, 10.193, 15.717], [2.804, 3.92, 19.711], [8.085, 1.546, 23.806], [2.734, 9.262, 19.717], [1.022, 10.425, 20.114], [6.269, 4.917, 18.157], [3.305, 7.67, 18.627], [1.084, 9.241, 23.744], [1.368, 6.569, 18.402], [8.085, 0.116, 22.273], [9.631, 1.818, 18.559], [1.179, 7.914, 19.923], [6.542, 9.027, 19.747], [2.835, 2.695, 23.382], [2.85, 5.073, 18.07], [9.884, 7.114, 18.357], [1.205, 9.499, 12.658], [1.573, 7.248, 16.553], [3.984, 7.735, 13.298], [6.606, 1.961, 15.316], [6.235, 6.225, 14.439], [0.906, 7.212, 13.516], [0.107, 2.859, 14.16], [3.393, 8.85, 15.763], [6.421, 10.231, 18.193], [7.894, 1.12, 18.356], [0.296, 7.308, 15.157], [0.634, 1.372, 16.21], [2.455, 5.751, 12.424], [4.724, 6.764, 16.176], [10.294, 9.814, 17.814], [9.276, 8.343, 15.349]]}, "structure_after_r2SCAN": {"cell_angstrom": [10.5, 10.5, 29.0], "elements": "O O Si O Si O O O O O Si Si O O O O O O O Si O O Si O O O O O Si O O O O Si O Si O Si O O Si O O O Si O O O Si O Si Si Si Si Si O O O O O O O O O Si Si Si Si O Si O Si Hf O O O Hf Hf O O O O O O Hf Hf O O O O O O O O O O O O O O O Hf Hf O O Hf Hf O O Hf Hf O O O Hf O O Hf Hf Hf O Hf O O O O O Hf O O Hf Hf O Hf O O O O Hf Hf O O Hf Hf O O Sr O O Sr Sr O Sr Sr O Ti Ti O Sr O O O", "tags": "000100110111100000111011001101010000010101100100101111111100111110000000112212212121222121111221222222112111122221221122112121122211211112121112111111111111111111", "positions_angstrom": [[3.497, 2.172, 6.287], [4.709, 10.22, 8.614], [0.591, 2.062, 8.649], [7.424, 2.556, 9.19], [2.102, 1.363, 6.297], [1.678, 7.81, 5.189], [0.949, 2.163, 10.213], [3.147, 3.341, 11.46], [9.574, 1.588, 8.305], [8.688, 0.709, 10.645], [6.945, 3.982, 9.737], [9.376, 5.269, 11.451], [5.738, 3.782, 10.791], [1.025, 2.388, 5.632], [9.637, 4.157, 6.38], [4.038, 8.484, 5.841], [7.383, 0.137, 8.256], [5.687, 0.768, 6.447], [4.708, 8.431, 10.57], [4.694, 3.624, 12.012], [10.173, 6.203, 10.357], [10.448, 8.305, 8.922], [4.586, 1.004, 9.544], [8.194, 4.558, 10.578], [1.365, 6.654, 7.57], [8.922, 6.267, 8.001], [8.034, 7.664, 10.06], [2.3, 7.886, 9.871], [2.509, 8.99, 5.947], [8.793, 9.059, 12.079], [2.26, 10.498, 5.422], [3.221, 0.978, 10.375], [4.19, 7.248, 8.218], [8.236, 1.189, 9.124], [9.948, 6.637, 5.654], [6.011, 10.142, 7.588], [7.526, 5.428, 5.96], [3.862, 7.256, 9.8], [5.747, 3.474, 6.362], [4.808, 10.038, 12.675], [4.978, 2.168, 6.902], [8.462, 6.373, 12.353], [8.229, 0.712, 16.193], [4.911, 2.234, 8.545], [9.001, 5.64, 6.509], [6.441, 7.937, 12.375], [5.216, 6.1, 6.322], [1.629, 1.094, 7.846], [9.025, 4.82, 15.842], [0.963, 3.523, 8.009], [4.873, 8.473, 12.168], [9.377, 7.118, 9.279], [5.669, 0.806, 12.203], [2.232, 1.99, 11.215], [7.92, 7.755, 11.686], [3.896, 5.892, 10.538], [4.689, 4.71, 13.152], [1.751, 1.344, 12.564], [6.573, 4.87, 8.415], [2.074, 9.091, 7.5], [7.156, 0.616, 12.824], [5.802, 0.883, 10.614], [9.633, 0.586, 13.337], [5.121, 2.195, 12.794], [8.597, 0.175, 12.184], [6.244, 4.941, 6.808], [4.938, 7.596, 6.85], [1.471, 7.997, 8.495], [6.199, 8.6, 7.122], [1.042, 6.544, 5.971], [1.518, 5.007, 5.687], [0.704, 3.779, 6.407], [9.848, 8.712, 19.187], [7.842, 2.444, 19.507], [6.28, 6.321, 21.559], [9.78, 3.798, 21.369], [6.139, 3.508, 19.19], [8.03, 5.205, 21.851], [8.025, 9.084, 23.305], [8.11, 7.715, 19.547], [6.28, 3.796, 21.367], [8.044, 4.928, 19.711], [2.779, 6.32, 21.56], [8.129, 10.223, 19.585], [4.529, 5.206, 21.851], [1.028, -0.042, 21.837], [8.033, 6.646, 23.371], [1.261, 2.546, 18.874], [9.779, 1.077, 21.551], [7.931, 6.01, 16.067], [9.3, 4.4, 17.462], [2.782, -0.114, 17.716], [4.603, 0.723, 15.826], [4.527, 9.085, 23.309], [4.529, 6.645, 23.374], [0.974, 4.971, 19.641], [6.276, 9.048, 21.355], [4.528, 3.832, 23.32], [9.78, 6.323, 21.549], [4.527, 1.39, 23.366], [9.78, 9.051, 21.353], [6.28, 7.795, 22.942], [4.59, 6.073, 17.547], [6.084, 7.285, 18.246], [2.779, 9.046, 21.355], [7.909, 6.188, 18.126], [9.667, 3.433, 19.212], [4.27, 2.443, 18.922], [6.368, 2.112, 17.576], [1.028, 5.206, 21.85], [9.78, 7.793, 22.936], [1.03, 3.832, 23.322], [1.029, 1.389, 23.368], [8.425, 3.639, 14.938], [2.779, 7.794, 22.942], [2.778, 1.072, 21.55], [10.4, 4.377, 12.229], [4.728, 0.778, 17.697], [9.779, 2.539, 22.949], [6.279, 2.538, 22.947], [4.578, 9.949, 19.66], [0.914, 0.877, 17.766], [8.028, 3.831, 23.323], [10.41, 5.39, 15.235], [2.777, 3.796, 21.366], [4.531, 4.946, 19.738], [1.054, 9.272, 14.69], [4.527, -0.044, 21.835], [1.024, 6.644, 23.371], [6.279, 1.073, 21.553], [9.846, 10.155, 15.35], [2.76, 3.798, 19.271], [8.029, 1.389, 23.37], [2.693, 9.093, 19.293], [0.982, 10.268, 19.698], [6.216, 4.779, 17.68], [3.276, 7.486, 18.277], [1.028, 9.084, 23.308], [1.308, 6.432, 17.956], [8.029, -0.041, 21.836], [9.61, 1.687, 18.197], [1.126, 7.77, 19.481], [6.478, 8.906, 19.309], [2.779, 2.538, 22.945], [2.789, 4.933, 17.614], [9.826, 6.989, 17.947], [1.309, 9.401, 12.323], [1.578, 7.238, 16.194], [3.76, 7.776, 13.052], [6.563, 2.074, 15.074], [6.33, 6.129, 14.21], [0.746, 7.193, 13.125], [0.193, 2.801, 13.988], [3.36, 8.846, 15.411], [6.38, 10.101, 17.748], [7.868, 1.004, 17.994], [0.257, 7.353, 14.805], [0.636, 1.248, 15.878], [2.375, 5.682, 12.318], [4.702, 6.748, 15.794], [10.193, 9.715, 17.437], [9.193, 8.308, 14.997]]}, "run_times": ["melt and quench of 2 cells with the learned potential PET-MAD, 64 runs (162 atoms): 2,042 to 5,028 s each on 4 vCPUs (AMD EPYC, Intel Xeon).", "r²SCAN relaxation, 128 runs (162 atoms): 118 to 1,230 s each on 16 vCPUs (AMD EPYC, Intel Xeon).", "HSE06 single point, 4 runs (162 atoms): 370 to 527 s each on 16 vCPUs (AMD EPYC)."]}